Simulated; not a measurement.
{"formula": "TaMnCoAl", "space_group": "F-43m", "property": "band gap", "method": {"name": "HSE06, without phonons or spin–orbit coupling, but for the values that name the coupling", "program": "dft", "known_error": "In our tests on eight compounds of Cr, Fe, Co or Ni without moments, HSE06's gap was always wider than the measured one, by 0.5 to 2.3 eV, about as much as it lay above plain r²SCAN's."}, "notes": ["The change that spin–orbit coupling makes to the gap is from HSE06 made self-consistent with it.", "The remaining notes are on the crystal's structure and ground state.", "r²SCAN puts the magnetic metals Cr, Fe and Co too low in energy beside many of their compounds, so one that has been made can seem unstable, most of all where that element is among its competing phases."], "structure": {"cell": {"a": 5.898}, "sites": [["Ta", "4a", 0, 0, 0], ["Mn", "4c", 0.25, 0.25, 0.25], ["Co", "4d", 0.75, 0.75, 0.75], ["Al", "4b", 0.5, 0.5, 0.5]], "relaxed_in": "r²SCAN", "starting_structure": "a calculated one from the Open Quantum Materials Database"}, "values": {"band_gap_eV": 1.49, "gap_type": "indirect", "valence_top_at": "Γ", "conduction_bottom_at": "X", "least_direct_gap_eV": 1.58, "least_direct_gap_at": "X", "band_gap_with_spin_orbit_eV": 1.33, "gap_type_with_spin_orbit": "direct, or nearly so", "least_direct_gap_with_spin_orbit_eV": 1.33}, "ground_state": {"method": "r²SCAN", "program": "dft", "energy_above_hull_meV_per_atom": 59, "band_gap_eV": 0.45, "band_gap_with_spin_orbit_eV": 0.42, "magnetic_order": "none"}, "run_times": {"this_property": ["HSE06 single point with band energies (4 atoms, 7×7×7 k-mesh, bands at 3 k-points): 11 s on 16 vCPUs (AMD EPYC).", "HSE06 single point (4 atoms, 4×4×4 k-mesh): 5 s on 16 vCPUs (AMD EPYC).", "HSE06+SOC single point (4 atoms, 4×4×4 k-mesh): 17 s on 16 vCPUs (AMD EPYC).", "Together these used 8.8 vCPU-minutes."]}}